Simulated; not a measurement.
{"formula": "Fe2V4O13", "space_group": "P2_1/c", "property": "vacancy", "of": {"defect": "Fe vacancy", "charge": 0}, "method": {"name": "r²SCAN+U (U = 2.5 eV on Fe and 1 eV on V) supercell, relaxed in a fixed cell", "program": "dft", "known_error": ""}, "notes": ["Only the neutral defect was calculated, though in a crystal with a gap a charged one may cost less.", "An element's sites are numbered in the order in which the structure lists them.", "The remaining notes are on the crystal's structure and ground state.", "In our tests on oxides, the gap in r²SCAN with a U missed measured ones by 0.5 eV on average, and was about as often too wide as too narrow.", "r²SCAN+U can choose the wrong magnetic order, or give one to a crystal that really has none."], "structure": {"cell": {"a": 8.359, "b": 9.421, "c": 14.614, "beta": 102.63}, "sites": [["Fe", "4e", 0.193, 0.0006, 0.0073], ["Fe", "4e", 0.3052, 0.0011, 0.4837], ["V", "4e", 0.0418, 0.7097, 0.0919], ["V", "4e", 0.1405, 0.7405, 0.8239], ["V", "4e", 0.2538, 0.2237, 0.6721], ["V", "4e", 0.4683, 0.2134, 0.9057], ["O", "4e", 0.0084, 0.6178, 0.5464], ["O", "4e", 0.0571, 0.1668, 0.6845], ["O", "4e", 0.1386, 0.6157, 0.0243], ["O", "4e", 0.1414, 0.1371, 0.4116], ["O", "4e", 0.1602, 0.6155, 0.3902], ["O", "4e", 0.1579, 0.7136, 0.2093], ["O", "4e", 0.2326, 0.1156, 0.125], ["O", "4e", 0.28, 0.6196, 0.8702], ["O", "4e", 0.319, 0.1128, 0.6006], ["O", "4e", 0.3469, 0.6399, 0.5763], ["O", "4e", 0.3496, 0.116, 0.9588], ["O", "4e", 0.3872, 0.2245, 0.7834], ["O", "4e", 0.493, 0.1151, 0.4527]], "relaxed_in": "r²SCAN+U (U = 2.5 eV on Fe and 1 eV on V)", "starting_structure": "a measured one from the Crystallography Open Database"}, "values": {"formation_energy_with_its_atom_put_in_its_element_eV": null, "element_as": null, "change_of_net_moment_muB": null}, "ground_state": {"method": "r²SCAN+U", "program": "dft", "energy_above_hull_meV_per_atom": 0, "magnetic_order": "antiferromagnetic"}, "notes_on_the_results": {"notes": ["Its energy isn't settled. With the atom put back, the supercell doesn't return to the crystal's state, but stays 4.19 eV above it. In a supercell of 152 atoms that repeats every 12.6 Å, the calculation gave 7.59 eV for the vacancy on Fe2, against Fe's fitted energy. Relaxed again without the vacancy, the supercell stays 4.19 eV above the undistorted crystal, so the vacancy is set against the undistorted one, with only 0.05 eV taken off for that. The cell's net moment changed by 6.00 μB. A lone vacancy's energy in this crystal may be very different, so nothing here counts as a value. A learned potential (PET-OMat) gave DFT its first guess. Four further starting structures for DFT, on one of the sites, had a new bond between two of the vacancy's anions, or one anion moved into the empty site. Those gave no clearly lower form."]}, "run_times": {"this_property": ["Choice of a supercell: 1 s on 16 vCPUs (AMD EPYC).", "The learned potential PET-OMat, relaxations of a supercell with a vacancy (151 atoms, 2 defect positions): 11 min on 16 vCPUs (AMD EPYC).", "r²SCAN+U relaxation in a fixed cell, 25 runs (3 k-points, spin-polarised): from 3.3 min (151 atoms, 9 steps) to 23 min (151 atoms, 43 steps) on 16 vCPUs (AMD EPYC), summing to 3.4 h.", "r²SCAN+U single point, 5 runs (spin-polarised): from 27 s (76 atoms, 6 k-points) to 7.2 min (152 atoms, 8 k-points) on 16 vCPUs (AMD EPYC), summing to 16 min.", "Together these used 61 vCPU-hours.", "Its runs, timed or not, include those on the perfect crystal, but not any shared ones behind its element's energy."]}}